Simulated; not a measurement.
{"formula": "PbWO4", "space_group": "I4_1/a", "property": "the electronic and static permittivities, Born charges and optical vibrations at Γ", "method": {"name": "the dielectric response, starting from the crystal as relaxed in RPBE", "program": "our DFT code", "run_in": "RPBE", "as_run": ["Our DFT code calculated the response to a field and the vibrations at Γ by perturbation theory in RPBE, for the relaxed crystal."], "by_quantity": ["birefringence: RPBE, of the electrons alone, at long wavelengths; in size", "refractive index: RPBE, of the electrons alone, at long wavelengths"], "in_general": "Perturbation theory gives the electronic permittivity and, except in most magnets, the Born charges. Where it can't take the ground state's functional, another stands in. Harmonic vibrations give the ions' part. Against measurements, r²SCAN's electronic permittivity was typically 5% off (HSE06's 2%), at worst 31% high or 66% low, and the top frequency 3%. Across 120 crystals, r²SCAN's static permittivity was typically 4% off below 20, and 21% above. Our DFT code gives the electrons' response and force constants. A repeat uses VASP. Our own scripts take slopes where runs give only forces or Berry phases, impose symmetry and sum rules, find the modes, and apply Gonze and Lee's formulas."}, "notes": ["Our DFT code calculated the response to a field and the vibrations at Γ by perturbation theory in RPBE, for the relaxed crystal."], "caution": "Some of these results are doubtful; see the notes after them.", "structure": {"origin_choice": 2, "cell": {"a": 5.61, "c": 12.572}, "sites": [["Pb", "4a", 0, 0.25, 0.125], ["W", "4b", 0, 0.25, 0.625], ["O", "16f", 0.1319, 0.0164, 0.7042]], "relaxed_in": "RPBE", "starting_structure": "a measured one from the Crystallography Open Database"}, "values": {"electronic_permittivity": 4.49, "static_permittivity": null, "refractive_index": 2.119, "birefringence": 0.062, "lowest_optical_vibration_at_Γ_in_cm⁻¹": 20, "highest_vibration_at_Γ_without_the_longitudinal_shift_in_cm⁻¹": 880, "highest_vibration_at_Γ_with_the_longitudinal_shift_in_cm⁻¹": 880}, "notes_on_the_results": {"notes": ["Electronic permittivity ε∞, with the ions held: 4.58 in the plane of a and b and 4.31 along c, with a mean of 4.49. Well below the gap and above the vibrations, the mean gives a refractive index of 2.119, and the birefringence is 0.062, with the lower index for a field along c.", "Born charges in e, as means over directions: Pb +3.78, W +4.44, O −2.05 (principal values −3.91, −1.43 and −0.82).", "The static permittivity is too unsure to count as a result. It rests on a polar vibration so soft, at 20 cm⁻¹, that a small error in the forces would change it by more than a fifth. As calculated, the static permittivity would be 54.5 in the plane of a and b and 173 along c, with a mean of 93.9. The polar vibrations' mean frequency, weighted by what each adds and taken over inverse squares, is only roughly 24 cm⁻¹.", "Optical vibrations at Γ, without the longitudinal shift, run from 20 to 880 cm⁻¹, and number 33. The lowest one's kinetic energy is 54% Pb, 34% W and 11% O, and the highest one's 100% O. With the field that a long polar wave brings, the polar vibrations reach 843 cm⁻¹ at most, so the highest frequency is still the 880 of one that isn't polar."], "on_the_method": {"caveats": ["The static permittivity is too unsure to count as a result. It rests on a polar vibration so soft, at 20 cm⁻¹, that a small error in the forces would change it by more than a fifth."]}}, "run_times": {"this_calculation": ["Our DFT code, RPBE DFPT Γ-point phonons, permittivity and Born charges with their ground state (12 atoms, 4×4×4 k-mesh, 4×4×4 k-mesh for the field's response in a reduced basis): 74 s on 16 vCPUs (Intel Xeon)."]}}